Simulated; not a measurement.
{"formula": "ScNiP", "space_group": "Pnma", "property": "band gap", "method": {"name": "HSE06, without phonons or spin–orbit coupling", "program": "dft", "known_error": "In our tests HSE06 closed several narrow gaps, of up to 0.3 eV, and an optical one of 0.75 eV. A zero can also be false where the real crystal has a lower symmetry."}, "caution": "The crystal's structure or ground state is in some doubt; see the notes after the results.", "values": {"band_gap_eV": 0.0}, "structure": {"cell": {"a": 6.326, "b": 3.73, "c": 7.034}, "sites": [["Sc", "4c", 0.0198, 0.25, 0.1857], ["Ni", "4c", 0.1401, 0.25, 0.5608], ["P", "4c", 0.2668, 0.25, 0.8825]], "relaxed_in": "r²SCAN", "starting_structure": "a calculated one from the Materials Project"}, "ground_state": {"method": "r²SCAN", "program": "dft", "energy_above_hull_meV_per_atom": 0, "band_gap_eV": 0.0, "magnetic_order": "none"}, "notes_on_the_results": {"notes": ["The valence and conduction bands overlap, by at least 0.12 eV.", "The remaining notes are on the crystal's structure and ground state.", "The ground state's bands, in r²SCAN, touch or overlap only slightly, and that functional can close a real gap."]}, "run_times": {"this_property": ["HSE06 single point with band energies (12 atoms, 108 k-points, bands at 9 k-points): 1.8 min on 16 vCPUs (AMD EPYC)."]}}